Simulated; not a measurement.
{"formula": "Tl3Mg2NpSe6", "space_group": "C2/m", "property": "magnetic ground state among collinear orders", "method": {"name": "r²SCAN+rVV10", "program": "dft", "known_error": "On compounds of Ce, Yb and the actinides in our tests, it told rightly whether a magnet has a net moment or is an antiferromagnet in 29 of 41, and gave moments to 30 of 43 that have no magnetic order."}, "notes": ["The moments are spins alone, and a site's is that within a sphere whose radius is about 0.4 of its atom's shortest bond.", "A label such as Se1 counts that element's sites, in the structure's order.", "A partly filled 5f shell has several states in r²SCAN, and a calculation can end in one that is up to 0.1 eV per atom above the lowest, with another gap and another ranking of the magnetic orders.", "The moments on neptunium are the spins alone, without the orbital moment, which opposes the spin and is usually as large or larger. The real moments on neptunium, and their order, may be quite different, or they may vanish.", "The fillings of the 5f orbitals in these states weren't compared, so some of the difference between them may not be a coupling of the spins.", "r²SCAN puts the filled 5f levels of neptunium too high and the empty ones too low, so the real gap may be much wider than r²SCAN's. The ground state leaves out spin–orbit coupling, which may narrow or close its gap."], "caution": "Some of these results are doubtful; see the notes after them.", "values": {"magnetic_order": "antiferromagnetic", "kind_of_order_is_decided_in_this_method": true, "net_moment_μB_per_formula_unit": 0.0, "site_moments_μB": {"Np": [2.72, -2.72], "Se1": [0.05, -0.05], "Se2": [0.1, -0.1]}, "list_of_orders": [{"order": "the ground state's order (spins opposed in 2/3 of the Np–Np pairs at 6.89 Å and all at 8.03 Å)", "energy_meV_per_magnetic_atom": -10.2}, {"order": "spins opposed in 2/3 of the Np–Np pairs at 6.89 Å and none at 8.03 Å", "energy_meV_per_magnetic_atom": -10.1}, {"order": "spins opposed in none of the Np–Np pairs at 6.89 Å and all at 8.03 Å", "energy_meV_per_magnetic_atom": -9.5}, {"order": "parallel spins", "energy_meV_per_magnetic_atom": 0}]}, "structure": {"cell": {"a": 6.953, "b": 11.942, "c": 7.978, "beta": 107.17}, "sites": [["Tl", "2a", 0, 0, 0], ["Tl", "4g", 0, 0.3333, 0], ["Mg", "4h", 0, 0.164, 0.5], ["Np", "2d", 0, 0.5, 0.5], ["Se", "4i", 0.2341, 0, 0.7044], ["Se", "8j", 0.2315, 0.3335, 0.6992]], "relaxed_in": "r²SCAN+rVV10", "starting_structure": "a calculated one from the Alexandria database"}, "ground_state": {"method": "r²SCAN+rVV10", "program": "dft", "energy_above_hull_meV_per_atom": 53}, "notes_on_the_results": {"notes": ["By their coarse meshes of k-points, the list's energies can be several meV off.", "Spins are opposed in all of the Np–Np pairs at 6.91 Å and in none at 6.95 Å. With its spins parallel, the net moment is 2.00 μB per formula unit, which counts the spin outside the spheres too.", "This is the lowest state found from seven collinear starts. The list's distances and energies, per Np, are from rougher runs with fewer k-points, on the structure relaxed from parallel spins. With the two compared states relaxed and with the full k-points, this state lies 32 meV per Np below parallel spins. The list leaves out the state without moments, which lies at +1075. In the list, the state at 0 is a metal.", "Its bands and formation energy have no values with spin–orbit coupling, since the further runs for that didn't find the crystal's gap again, even without the coupling.", "The sizes of their spin moments in μB with the coupling, and in brackets without it, are: Np 2.51 (2.70)."]}}